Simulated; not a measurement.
{"formula": "Sc3PdGaAl2Ge2", "space_group": "Amm2", "property": "Bader charges", "method": {"name": "r²SCAN, with Bader's analysis of the density", "program": "our DFT code", "known_error": "In our tests on over 100 crystals, our DFT code's and VASP's mean charges of an element differed by 0.01 e in the median, and by about 0.3 e at most, in perchlorates, where our DFT code's match a calculation with all the electrons."}, "notes": ["A Bader charge is not an oxidation state: in a salt it's usually smaller, and in an alloy it also counts how the atoms share the space.", "Our own script averages the atoms' charges, and gives any maximum of the density on a bond between two like atoms of a non-metal or metalloid to those atoms.", "Electrons between the atoms, as in an electride, count as an atom's unless the density has a maximum there."], "structure": {"cell": {"a": 4.065, "b": 11.502, "c": 6.71}, "sites": [["Sc", "2a", 0, 0, 0], ["Sc", "4d", 0, 0.2074, 0.3691], ["Pd", "2a", 0, 0, 0.5846], ["Ga", "2b", 0.5, 0, 0.3382], ["Al", "4e", 0.5, 0.1188, 0.7013], ["Ge", "4e", 0.5, 0.1691, 0.0775]], "relaxed_in": "r²SCAN", "starting_structure": "a calculated one from the Open Quantum Materials Database"}, "values": {"mean_charges_e": {"Sc": 1.5, "Pd": -2.68, "Ga": -0.28, "Al": 1.37, "Ge": -2.14}, "mean_basin_volumes_Å3": {"Sc": 11.7, "Pd": 28.0, "Ga": 18.1, "Al": 9.9, "Ge": 28.0}}, "ground_state": {"method": "r²SCAN", "program": "our DFT code", "energy_above_hull_meV_per_atom": 6, "magnetic_order": "none"}, "run_times": {"this_property": ["Our DFT code, r²SCAN single point with Bader charges (9 atoms, 540 k-points): 59 s on 4 vCPUs (AMD EPYC)."]}}